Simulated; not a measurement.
{"material": "amorphous As₁₃Se₈₇", "family": "infrared chalcogenide glasses", "design": {"base": "Se", "second": "As", "second_percent": 13, "third": null, "third_percent": 0, "fourth": null, "fourth_percent": 0}, "nominal_atomic_percent": {"As": 13.0, "Se": 87.0}, "method": "One cell of this glass, which learned potentials quenched from the melt and DFT then relaxed. One cell's values scatter about the glass's. The melts were cooled under a load, which was chosen to bring six trial glasses near their measured densities. So fast a quench leaves more disorder than a real glass has, and the composition may really crystallise or unmix. VASP then calculated the cells in r²SCAN+rVV10 at one k-point, without spin. A learned potential proposes how the ions follow a strain or a field, and directions in which it slides are pinned. That can leave one cell's modulus a fifth too high. The moduli are Voigt's averages, an upper bound. Neighbours are counted within 0.4 Å of the sum of their covalent radii but not across four-membered rings, and their means are over the atoms. The mean bond length averages each kind of bond's median. The formation energy is from the elements' crystals and molecules, with no correction. The electrons' responses are plain r²SCAN's. The spectrum is of independent electrons on a finer mesh, with the empty bands raised by HSE06's shift. Tauc's line is fitted where α is 100,000 to 400,000 per cm. The index is at 1550 nm, from that spectrum alone. The index leaves out the defects' absorption, below the Tauc gap or under 0.25 eV in r²SCAN. A nearly gapless cell's index can be a fifth from the others'.", "check_against_measurements": {"summary": "Against measurements on chalcogenide films and glasses, this method's mean error, and its root-mean-square error in a change, were: density 3% low and 4% (32 cases, and 1 with no value); Young's modulus 14% low and 20% (32 cases); index 7% high and 11% (18 cases); dielectric constant κ 4% high and 24% (8 cases, and 2 with no value); Tauc gap 22% low and 29% (27 cases). Over amorphous materials of all sorts, they were 1% high and 2% for 50 bond lengths, and 1% high and 13% for 53 coordination numbers. Between like materials the Tauc gap did no better than predicting no change. There were too few cases to judge dielectric constant κ. No formation energy or thermal conductivity was compared.", "properties": {"density": {"bar": "met", "least_change_taken_as_resolved": "10%"}, "Young's modulus": {"bar": "missed, with an error in a change of 20%, against a bar of 13% and 44% for predicting no change", "least_change_taken_as_resolved": "22%"}, "refractive index": {"bar": "missed, with an error in a change of 11%, against a bar of 3.5% and 22% for predicting no change", "least_change_taken_as_resolved": "13%"}, "mean bond length": {"bar": "missed, with an error in a change of 2.7% among films, against a bar of 2% and 22% for predicting no change", "least_change_taken_as_resolved": "4%"}, "mean coordination number": {"bar": "missed, with an error in a change of 13% (15% among films), against a bar of 10% and 69% for predicting no change", "least_change_taken_as_resolved": "17%"}}, "failed": {"Tauc gap, between like materials": "an error in a change of 29%, against a bar of 9% and 24% for predicting no change"}}, "atoms_in_the_cell": {"As": 14, "Se": 90}, "density_g_per_cm3": 4.303, "youngs_modulus_gpa": 12.858, "mean_coordination": 2.154, "mean_bond_length_angstrom": 2.382, "formation_energy_ev_per_atom": 0.05, "refractive_index": 2.759, "tauc_gap_ev": 1.569, "bulk_modulus_gpa": 10.402, "shear_modulus_gpa": 4.968, "hse06_gap_between_levels_at_gamma_ev": 0.818, "failures": ["It gave no response to a field. Its ε∞ was very uneven or far too large, as a level in the gap can make it, and is left out."], "structure_from_the_learned_potential": {"cubic_cell_side_angstrom": 14.646, "positions_angstrom": {"As": [[6.689, 3.853, 11.695], [8.032, 3.653, 8.197], [9.065, 4.086, 14.396], [0.558, 12.127, 1.436], [5.042, 1.959, 7.326], [1.141, 0.22, 13.534], [2.861, 10.936, 4.886], [0.41, 8.426, 7.361], [1.103, 6.23, 10.39], [14.219, 5.725, 3.839], [9.648, 7.352, 12.419], [5.83, 11.421, 4.907], [12.651, 8.364, 10.066], [10.396, 4.981, 10.377]], "Se": [[4.232, 12.301, 11.91], [12.922, 5.321, 13.111], [8.34, 1.355, 4.117], [2.076, 12.253, 9.073], [13.131, 11.606, 7.711], [7.893, 10.745, 3.973], [4.581, 9.845, 3.602], [5.049, 5.417, 6.974], [7.715, 8.451, 0.925], [7.891, 3.605, 4.414], [5.185, 13.471, 3.603], [4.681, 2.403, 2.755], [10.727, 8.334, 8.401], [0.214, 3.203, 0.912], [3.141, 5.465, 5.554], [12.684, 14.587, 5.681], [5.289, 6.037, 2.58], [5.406, 14.176, 0.412], [7.551, 2.414, 0.744], [2.447, 2.319, 3.406], [7.579, 6.423, 2.259], [5.98, 7.925, 11.133], [0.844, 9.986, 4.01], [14.584, 14.38, 0.929], [9.1, 12.583, 4.903], [7.314, 12.632, 7.976], [9.125, 1.122, 1.853], [1.948, 2.414, 14.171], [12.952, 12.179, 13.024], [7.395, 11.203, 13.715], [13.042, 3.63, 3.546], [4.303, 7.709, 14.482], [8.761, 12.103, 11.846], [9.65, 2.952, 12.43], [12.442, 11.696, 3.726], [7.382, 5.286, 9.867], [1.554, 8.047, 5.206], [10.19, 2.973, 9.063], [5.472, 0.965, 13.247], [4.461, 9.044, 12.539], [0.305, 8.059, 11.549], [2.341, 6.481, 14.313], [2.324, 3.245, 5.573], [11.045, 8.108, 3.869], [4.271, 14.35, 7.362], [2.305, 14.561, 8.812], [13.995, 10.705, 14.451], [14.286, 14.483, 10.197], [13.939, 1.074, 12.187], [3.212, 7.065, 9.497], [2.243, 11.521, 12.893], [9.921, 4.725, 4.901], [8.678, 14.337, 12.055], [14.193, 1.497, 6.721], [12.895, 10.817, 9.873], [4.356, 4.732, 11.77], [2.404, 9.059, 8.614], [2.743, 11.779, 0.574], [10.559, 12.991, 3.14], [7.455, 12.952, 0.543], [9.842, 8.139, 0.104], [6.818, 1.694, 8.931], [0.096, 6.203, 8.133], [9.602, 12.024, 8.477], [11.474, 8.919, 12.144], [12.832, 3.288, 14.353], [10.728, 6.018, 8.141], [2.856, 13.088, 3.723], [10.965, 4.402, 2.813], [4.553, 4.239, 1.288], [12.619, 6.97, 5.199], [1.147, 7.858, 1.269], [13.521, 1.72, 8.88], [6.207, 10.827, 8.943], [6.671, 6.513, 5.594], [12.816, 4.707, 10.869], [0.836, 11.644, 7.187], [11.068, 12.768, 14.382], [10.435, 14.153, 8.748], [7.658, 7.872, 7.199], [8.129, 8.91, 11.366], [3.182, 3.077, 8.547], [12.188, 9.672, 2.564], [5.698, 9.274, 7.302], [10.585, 0.228, 13.595], [10.615, 0.463, 6.572], [4.071, 14.583, 11.514], [7.197, 5.357, 13.505], [13.807, 6.725, 1.663], [3.245, 2.893, 10.887]]}}, "structure_relaxed_by_dft": {"cubic_cell_side_angstrom": 14.656, "positions_angstrom": {"As": [[6.817, 3.932, 11.809], [8.273, 3.419, 8.386], [9.003, 4.117, 0.076], [0.709, 11.62, 0.999], [5.155, 2.195, 7.317], [1.843, 14.617, 13.854], [3.351, 11.151, 4.441], [0.407, 9.046, 7.368], [0.627, 6.041, 9.891], [14.457, 6.192, 3.661], [9.617, 7.625, 12.334], [6.609, 11.084, 4.367], [12.462, 8.706, 10.009], [10.698, 4.417, 10.832]], "Se": [[4.432, 12.383, 11.628], [13.052, 4.759, 13.405], [8.261, 1.504, 4.36], [2.005, 12.347, 7.867], [12.895, 12.324, 7.792], [8.573, 10.769, 3.003], [4.979, 9.818, 3.197], [5.257, 5.467, 7.329], [7.627, 8.531, 0.85], [8.111, 3.827, 4.422], [5.684, 13.414, 3.968], [4.866, 2.567, 2.857], [10.583, 7.496, 8.936], [0.21, 2.827, 1.336], [3.395, 5.654, 5.822], [12.206, 0.279, 5.997], [5.622, 6.159, 2.861], [4.96, 14.142, 0.175], [7.492, 2.332, 0.863], [2.671, 2.431, 3.573], [7.843, 6.587, 2.311], [5.824, 7.875, 11.266], [1.374, 9.924, 3.78], [0.257, 13.968, 0.904], [9.541, 12.234, 4.693], [6.639, 12.668, 7.881], [9.034, 1.114, 2.094], [1.928, 2.349, 14.441], [12.79, 12.522, 12.993], [7.133, 11.267, 13.749], [13.526, 3.997, 4.148], [3.934, 7.239, 14.579], [8.535, 12.292, 11.913], [9.639, 2.874, 12.828], [12.924, 11.856, 3.506], [7.673, 5.208, 9.914], [1.979, 8.483, 5.583], [10.131, 2.416, 9.603], [5.24, 1.08, 13.2], [4.431, 8.834, 12.924], [13.885, 7.366, 11.392], [1.873, 6.31, 13.936], [2.448, 3.506, 5.706], [11.218, 8.474, 3.709], [4.221, 0.03, 6.814], [2.385, 14.619, 8.371], [13.933, 10.709, 13.787], [0.109, 14.074, 10.376], [0.533, 1.016, 12.139], [2.677, 7.262, 9.736], [2.275, 11.643, 12.27], [10.172, 4.66, 5.145], [8.513, 14.477, 12.39], [13.403, 1.682, 7.523], [13.456, 11.284, 9.719], [4.516, 4.843, 11.767], [1.772, 9.37, 9.357], [2.78, 11.201, 14.566], [11.061, 13.314, 3.322], [7.034, 12.99, 0.573], [9.779, 8.534, 14.632], [6.745, 1.675, 9.068], [14.379, 6.773, 7.791], [8.802, 11.603, 8.097], [11.116, 9.508, 11.836], [12.825, 2.86, 0.171], [11.31, 5.384, 8.471], [3.567, 13.106, 3.014], [11.436, 4.132, 3.144], [4.727, 4.478, 1.471], [12.927, 7.569, 5.009], [0.386, 7.793, 0.429], [12.932, 0.753, 9.587], [5.235, 11.015, 8.73], [7.03, 6.553, 6.175], [12.953, 3.675, 11.33], [0.243, 12.318, 6.368], [10.961, 12.633, 14.531], [10.003, 13.449, 8.821], [7.229, 8.451, 7.494], [7.876, 9.014, 11.351], [3.23, 3.143, 8.618], [12.309, 9.965, 2.254], [5.101, 9.427, 7.009], [10.463, 0.154, 13.938], [10.038, 0.234, 6.885], [4.285, 14.632, 11.196], [7.344, 5.496, 13.572], [13.435, 6.489, 1.505], [3.432, 2.95, 10.942]]}}, "run_times": ["melt and quench on a learned NEP in LAMMPS, and an anneal on PET-MAD-S 1.6, 6 runs (97 to 104 atoms): 634 to 1,070 s each on 4 vCPUs (AMD EPYC, Intel Xeon).", "r²SCAN+rVV10 relaxation in VASP, 6 runs (97 to 104 atoms): 883 to 2,355 s each on 16 vCPUs (AMD EPYC, Intel Xeon).", "r²SCAN response to a field in VASP, 4 runs (97 to 104 atoms): 2,349 to 4,725 s each on 16 vCPUs (AMD EPYC, Intel Xeon).", "r²SCAN+rVV10 force constants in VASP, 4 runs (97 to 104 atoms): 482 to 863 s each on 16 vCPUs (AMD EPYC, Intel Xeon).", "r²SCAN+rVV10 elastic constants in VASP, 6 runs (97 to 104 atoms): 989 to 1,861 s each on 16 vCPUs (AMD EPYC, Intel Xeon).", "HSE06 levels in VASP, 4 runs (97 to 104 atoms): 158 to 245 s each on 16 vCPUs (AMD EPYC).", "r²SCAN optical spectrum in VASP, 4 runs (97 to 104 atoms): 459 to 831 s each on 16 vCPUs (AMD EPYC, Intel Xeon)."]}